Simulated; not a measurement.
{"step": "CuI* → Cu* + I*", "covered_by": "H*, 28 in the cell, or 19.2 a nm²", "face": "θ-CuAl₂(001)", "about": "Part of a network of reactions for the thermal atomic layer deposition of CuAl2 on itself. The slab was cut from the crystal at rev-vdW-DF2's lattice (a = 6.044, c = 4.870 Å), and is 7.1 Å thick, with its lowest 55% of atoms held and Al outermost. In rev-vdW-DF2 it had the lowest surface energy of 29 endings of 9 low-index faces that aren't polar, each in its smallest cell, at chemical potentials midway between those of the film's equilibria with its two neighbouring solids. In rev-vdW-DF2's tests of this slab with Cl, CO and an adatom, a finer k-mesh than the energies' moved an energy of adsorption by up to 0.07 eV (5.8%), a wider cell (where the site was the same) by 0.02 eV (1.8%), and more held layers by 0.10 eV (8.0%), where the percentages are of those energies' mean size. The film is taken to be this form of the crystal, though it may grow in another, or be amorphous.", "method": "Plane-wave PAW DFT in our DFT code. rev-vdW-DF2 made the structures and vibrations, from starts that learned potentials proposed, and r²SCAN+rVV10, optB88-vdW and RPBE are single points on those structures. optB88-vdW is close kin to rev-vdW-DF2, so their agreement shows little. RPBE has no dispersion, so it binds large fragments too weakly, to the slab and to each other. A star marks what is adsorbed. Energies are electronic, with no zero-point energy unless they say so. PET-MAD ran with D3 dispersion. The slab is Al64Cu24, with its lowest 48 atoms held, in a cell of 1.46 nm² by 22.5 Å, with a dipole correction. Its k-mesh is 3×3 for structures and 3×3 for energies, which are extrapolated from a Gaussian smearing of 0.2 eV. Each energy had a search for lower electronic states. rev-vdW-DF2's also tested for a magnet, and the other methods have spin only where it found one. In a bond or a structure the slab's atoms are marked (s) and the layer's (l), and z is from the slab's highest atom under the layer alone. Atoms count as bonded within 1.22 times the sum of their covalent radii plus 0.1 Å, and hollows of different stacking aren't told apart. Wavenumbers are with the slab held still, so by the reduced mass the stretch of a bond to one of its atoms is too low, by up to about half where that atom is much the lighter. The layer is held still too, so the stretch of a heavy atom's bond to one of its light atoms can be several times too low. The layer's copies are spectators, and whatever the equation names is added to them. Every structure has that same count, which stay whole on the slab but are arranged anew, and its energy is taken against the layer alone, as its own search arranged it, which needn't be the lowest way. What is added can squeeze the spectators into the rest of a small cell, which can cost more than on a wide face at this coverage. Only a metal atom that is added, bare or in a complex, may bond to spectators, and not if one of its ligands is their like. Any other bond to one counts as another species, and so as another step. Whether such a layer would form, or last at a process's temperature, isn't tested here. Each reactant and product is at its lowest found, in a cell of its own with the whole layer. But CuI* was sought by landing the free molecule, so a lower form may lie behind a barrier. A path may pass through such a form, and the values still count from the given one.", "the_layer_alone_in_rev-vdW-DF2": {"copies_by_their_bonds": {"H to 1 Al": 16, "H to 2 Al": 12}, "copies_under_a_slab_atom": 4}, "search": "The learned potential PET-MAD began 18 scans and 40 guesses with the bonds half made, tried tops in 64 further arrangements of the spectators, and refined the lowest. DFT tried 2 of its lowest paths, and a lower one may exist. Moves between sites, of the spectators too, are taken to be faster than the step.", "known_errors": ["Against 15 barriers of small molecules on Ru, Rh, Ir and NiAl, derived from measurements (three are those of functionals that match molecular beams, one of them RPBE), the mean absolute error was 0.41 eV (46% of the mean size) in rev-vdW-DF2, 0.50 (55%) in r²SCAN+rVV10, 0.35 (39%) in optB88-vdW and 0.16 (18%) in RPBE. On average rev-vdW-DF2 put the 7 from the gas 0.56 eV (77%) too low, the 5 splittings on the surface 0.29 eV (31%) too low and the 3 recombinations 0.28 eV (22%) too high. In rev-vdW-DF2, 29 differences between them of over 0.2 eV (0.87 on average) were 58% off, and 86% had the right sign. So rev-vdW-DF2 missed our pass mark (0.2 eV and 25%, with differences under 50% off and 85% right in sign). RPBE met it. Trends between faces are barely tested. No measured case had a halogen, a precursor or a large ligand, or was on Mo or a silicide.", "In all 26 whole reactions that were checked against tabulated enthalpies (of metal halides, carbonyls and RuO₄), all four methods put the way from the gaseous precursor to the film too far uphill, by a mean 1.6 to 1.9 eV a molecule (47% to 57% of the mean size). Their spread doesn't show this error, and how it's shared among the steps is unknown.", "That check is of clean faces. Among spectators only two values were checked, water's binding among O on Ru and CO's barrier to burning among O on Rh (with 0.44 of a layer, against the measured 0.5), and the mean absolute error was 0.18 eV (20% of the mean size) in rev-vdW-DF2, 0.33 (37%) in r²SCAN+rVV10, 0.18 (21%) in optB88-vdW and 0.27 (30%) in RPBE. These are too few for a pass.", "A lower arrangement may exist. A fragment that is no step's reactant has seldom had such a start.", "Of 161 random states and tops on covered faces, a search twice as long from another seed found one lower by over 0.1 eV for 29 (18%), by 1.12 eV at most, and only a higher one for 25. It found one for 1 of the 2 that had none.", "In 14 random cases with no spin in the narrower cells, VASP's r²SCAN+rVV10 gave the saddles' heights over their two ends within 0.008 eV of this program's on average (1.0% of their mean size), and 0.04 eV at worst."], "outcome": "In DFT a rough band between a minimum of the reactants and one of the products showed no saddle above both, so the top is the highest minimum on it.", "top_above_the_reactants_eV": {"covered": {"rev-vdW-DF2": 0.65, "r²SCAN+rVV10": 0.66, "optB88-vdW": 0.68, "RPBE": 0.7, "range": "0.05 eV, 7% of their mean size (0.03 eV without RPBE)"}, "clean": {"rev-vdW-DF2": 0.31, "r²SCAN+rVV10": 0.12, "optB88-vdW": 0.28, "RPBE": 0.42}}, "top_above_the_free_molecule_eV": {"covered": {"rev-vdW-DF2": -2.7, "r²SCAN+rVV10": -3.37, "optB88-vdW": -2.59, "RPBE": -1.72, "range": "1.65 eV, 64% of their mean size (0.78 eV without RPBE)", "signs": "agree"}, "clean": {"rev-vdW-DF2": -2.88, "r²SCAN+rVV10": -3.39, "optB88-vdW": -2.9, "RPBE": -2.13}}, "top_above_the_products_eV": {"covered": {"rev-vdW-DF2": 0.63, "r²SCAN+rVV10": 0.74, "optB88-vdW": 0.66, "RPBE": 0.5, "range": "0.24 eV, 38% of their mean size (0.11 eV without RPBE)"}, "clean": {"rev-vdW-DF2": 0.1, "r²SCAN+rVV10": 0.11, "optB88-vdW": 0.08, "RPBE": 0.08}}, "reaction_energy_eV": {"covered": {"rev-vdW-DF2": 0.02, "r²SCAN+rVV10": -0.08, "optB88-vdW": 0.02, "RPBE": 0.2, "range": "0.28 eV, of values near zero (0.10 eV without RPBE)", "signs": "differ, but only by RPBE's"}, "clean": {"rev-vdW-DF2": 0.22, "r²SCAN+rVV10": 0.01, "optB88-vdW": 0.21, "RPBE": 0.34}}, "rise_of_the_top_from_the_clean_face_eV": {"rev-vdW-DF2": 0.17, "r²SCAN+rVV10": 0.02, "optB88-vdW": 0.32, "RPBE": 0.41, "range": "0.39 eV, 170% of their mean size (0.30 eV without RPBE)", "signs": "too near zero to tell"}, "entrance": "PET-MAD pressed the molecule through the layer onto the slab and lifted it off in several ways, and DFT relaxed only the highest point of the lowest one or two, with the height of its centre held and springs that keep its bonds from stretching far, which can raise it. A point whose layer then moved by over 0.8 Å is passed over, so the easiest way in may be lower. It lay 2.8 Å from the slab, and at -1.40 eV against the free molecule in rev-vdW-DF2. So no clear barrier over the gas was seen, but the potential may hide one further in. In rev-vdW-DF2 it takes 1.3 eV/Å to hold it there, so it's on a steep slope, and the top lies elsewhere.", "rates": {"about": "By transition-state theory, at kT/h over the highest in free energy of the top and the two sides, with no tunnelling, diffusion or count of equivalent paths. Where two fragments meet, a constant is per site, and is to be multiplied by both coverages. The adsorbate's atoms vibrate harmonically on a rigid slab, with imaginary modes and those under 50 cm⁻¹ raised to that, which understates the entropy of what is loosely bound. They leave out the layer's own vibrations and the entropy of its arrangements.", "°C": [200, 300, 400], "forward": {"rev-vdW-DF2_zero_point_change_to_the_top_eV": 0.01, "rev-vdW-DF2_prefactor_over_the_top_at_300_°C_per_s": "8.4e+12", "log10_rate_constant_per_s": {"rev-vdW-DF2": [5.9, 7.2, 8.1], "r²SCAN+rVV10": [5.8, 7.1, 8.0], "optB88-vdW": [5.5, 6.9, 7.8], "RPBE": [5.3, 6.7, 7.7], "range": [0.6, 0.5, 0.4], "range_without_RPBE": [0.4, 0.3, 0.3]}}, "backward": {"rev-vdW-DF2_zero_point_change_to_the_top_eV": 0.0, "rev-vdW-DF2_prefactor_over_the_top_at_300_°C_per_s": "1.5e+13", "log10_rate_constant_per_s": {"rev-vdW-DF2": [6.4, 7.6, 8.5], "r²SCAN+rVV10": [5.3, 6.7, 7.8], "optB88-vdW": [6.0, 7.4, 8.3], "RPBE": [7.8, 8.8, 9.5], "range": [2.5, 2.1, 1.7], "range_without_RPBE": [1.1, 0.9, 0.7]}}, "from_the_gas": {"about": "Of an ideal gas that is trapped at every collision, and then either leaves or takes this step, on 15 sites a nm². It assumes a free way to where the path begins, which may be a ready hole in the layer, so the real chance may be orders of magnitude lower.", "collisions_per_site_and_s_at_10_Pa": [5900.0, 5300.0, 4900.0], "log10_chance_per_collision_if_the_way_in_is_free": {"rev-vdW-DF2": [0.0, 0.0, 0.0], "r²SCAN+rVV10": [0.0, 0.0, 0.0], "optB88-vdW": [0.0, 0.0, 0.0], "RPBE": [0.0, 0.0, 0.0], "range": [0.0, 0.0, 0.0], "range_without_RPBE": [0.0, 0.0, 0.0]}}}, "in_rev-vdW-DF2": {"apart": {"CuI*": "Cu to 4 Al and 1 Cu; I to 1 Al; Cu to a spectator's H (×3)", "Cu*": "Cu to 4 Al and 1 Cu; Cu to a spectator's H (×3)", "I*": "I to 2 Al"}, "along_the_path": {"before": {"eV_against_the_top_on_the_structures_mesh": -0.13, "parting_Cu1–I2_Å": 2.74, "bonded": "Cu to 4 Al and 1 Cu; I to 1 Al; Cu to a spectator's H (×3)"}, "top": {"eV_against_the_top_on_the_structures_mesh": 0.0, "parting_Cu1–I2_Å": 4.44, "bonded": "Cu to 4 Al and 1 Cu; I to 1 Al; Cu to a spectator's H (×3)"}, "after": {"eV_against_the_top_on_the_structures_mesh": 0.0, "parting_Cu1–I2_Å": 4.44, "bonded": "Cu to 4 Al and 1 Cu; I to 1 Al; Cu to a spectator's H (×3)"}}, "at_the_top": {"bonds_to_the_slab_Å": {"Cu1–Al(s)": [2.48, 2.49, 2.53, 2.65], "Cu1–Cu(s)": [2.54], "I2–Al(s)": [2.59]}, "bader_charge_e": -0.67, "bader_charges_e": {"Cu1": -0.07, "I2": -0.6}, "work_function_eV": {"the_layer_alone": 5.97, "with_it": 5.58}, "wavenumbers_cm-1": "24 49 124 154 165 211", "to_the_nearest_spectators_Å": ["Cu1–H(l) 1.66", "Cu1–H(l) 1.69", "Cu1–H(l) 1.71"], "structure_Å": "Cu1 0.00 0.00 1.08; I2 3.82 1.83 2.41; Cu(s) 0.01 0.11 -1.45; Al(s) 1.23 1.91 -0.28; Al(s) 2.08 -0.83 -0.10; Al(s) -1.76 1.35 -0.05; Al(s) -1.16 -1.79 -0.17; Al(s) 3.88 1.13 -0.08; H(l) 1.36 -0.85 1.51; H(l) -1.01 1.28 1.52; H(l) -1.17 -1.21 1.41"}}, "doubts": ["Some of these results are doubtful; see the notes after them."], "notes_on_the_results": {"doubts": ["Cu* on the clean face moves distant atoms of the slab by up to 0.63 Å, so its energy may include a change of the face itself.", "The clean face's top moves distant atoms of the slab by up to 0.51 Å, so its energy may include a change of the face itself."]}, "run_times": ["a search for a fragment's layers with the learned potential PET-MAD (123 atoms): 1,637 s on 16 vCPUs (AMD EPYC).", "anneals by molecular dynamics, and relaxations with a learned potential, and not DFT (116 atoms): 111 s on one shared H100.", "relaxations with a learned potential, and not DFT (116 atoms): 1 s on one shared H100.", "rev-vdW-DF2 relaxation of a slab in our DFT code, 5 runs (116 atoms): 55 to 245 s each on 16 vCPUs (AMD EPYC, Intel Xeon).", "rev-vdW-DF2 single point on a slab in our DFT code, with a search for lower electronic states, 3 runs (116 to 118 atoms): 59 to 688 s each on 16 vCPUs (AMD EPYC, Intel Xeon).", "a search for a fragment's poses with the learned potential PET-MAD (90 atoms): 258 s on 16 vCPUs (AMD EPYC).", "a search for a step's saddles with the learned potential PET-MAD, 2 runs (90 to 118 atoms): 556 to 2,267 s each on 16 vCPUs (AMD EPYC).", "a search for a fragment's poses among spectators with the learned potential PET-MAD (118 atoms): 1,532 s on 16 vCPUs (Intel Xeon).", "rev-vdW-DF2 search for a saddle and its ends in our DFT code, with the learned potential PET-MAD choosing the steps (118 atoms): 652 s on 32 vCPUs (AMD EPYC).", "r²SCAN+rVV10 single point on a slab in our DFT code, with a search for lower electronic states, 2 runs (116 to 118 atoms): 101 to 144 s each on 16 vCPUs (AMD EPYC).", "optB88-vdW single point on a slab in our DFT code, with a search for lower electronic states, 2 runs (116 to 118 atoms): 28 to 47 s each on 16 vCPUs (AMD EPYC).", "RPBE single point on a slab in our DFT code, with a search for lower electronic states, 2 runs (116 to 118 atoms): 27 to 38 s each on 16 vCPUs (AMD EPYC).", "rev-vdW-DF2 force constants of an adsorbate by finite differences in our DFT code (118 atoms): 390 s on 16 vCPUs (AMD EPYC)."]}